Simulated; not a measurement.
{"fragment": "cyclo[C(CCH2)CCHCHCH]", "formula": "C7H5", "face": "NiSi₂(111)", "about": "Part of a network of reactions for the thermal atomic layer deposition of NiSi2 on itself. The slab was cut from the crystal at rev-vdW-DF2's lattice (a = 5.437 Å), and is 10.9 Å thick, with its lowest 50% of atoms held and Si outermost. In rev-vdW-DF2 it had the lowest surface energy of 18 endings of 9 low-index faces that aren't polar, each in its smallest cell, at chemical potentials midway between those of the film's equilibria with its two neighbouring solids. In rev-vdW-DF2's tests of this slab with Cl, CO and an adatom, a finer k-mesh than the energies' moved an energy of adsorption by up to 0.02 eV (2.5%), a wider cell (where the site was the same) by 0.009 eV (1.1%), and more held layers by 0.01 eV (1.2%), where the percentages are of those energies' mean size.", "method": "Plane-wave PAW DFT. rev-vdW-DF2 made the structures and vibrations, from starts that learned potentials proposed, and r²SCAN+rVV10, optB88-vdW and RPBE are single points on those structures. optB88-vdW is close kin to rev-vdW-DF2, so their agreement shows little, and RPBE has no dispersion, so it binds large fragments too weakly. A star marks what is adsorbed. Each fragment is alone in its cell on a clean face, where a film that grows is crowded and rough. Energies are electronic, with no zero-point energy unless they say so. The slab is Ni36Si72, with its lowest 54 atoms held, in a cell of 1.15 nm² by 30 Å, with a dipole correction. Its k-mesh is 2×2 shifted for structures and 3×3 shifted for energies, which are extrapolated from a Gaussian smearing of 0.2 eV. Each energy had a search for lower electronic states. rev-vdW-DF2's also tested for a magnet, and the other methods have spin only where it found one. Free molecules and solids were relaxed in rev-vdW-DF2 too, in cells and meshes of their own, and each method has one cutoff for them and the slab. Atoms count as bonded within 1.22 times the sum of their covalent radii plus 0.1 Å, and hollows of different stacking aren't told apart. Wavenumbers are with the slab held still, so by the reduced mass the stretch of a bond to one of its atoms is too low, by up to about half where that atom is much the lighter.", "search": "The learned potential PET-MAD relaxed 112 starts, which were made by docking it at random sites. It then tried 96 changes to the lowest. Another learned potential relaxed 144 more starts. DFT relaxed 5 of the proposed structures.", "known_errors": ["Against 9 binding energies of H, O and small molecules on Ru, Rh and Ir, derived from measurements, the mean absolute error was 0.33 eV (29% of the mean size) in rev-vdW-DF2, 0.49 (43%) in r²SCAN+rVV10, 0.33 (29%) in optB88-vdW and 0.29 (25%) in RPBE. In rev-vdW-DF2, all of them were too strong. RPBE's error is mostly that of NH₃ and two alkanes, which it binds too weakly or not at all. In rev-vdW-DF2, 7 differences between them of over 0.2 eV (0.61 on average) were 25% off, and 100% had the right sign. So rev-vdW-DF2 missed our pass mark (0.2 eV and 25%, with differences under 50% off and 85% right in sign). Trends between faces are barely tested. No measured case had a halogen, a precursor or a large ligand, or was on Mo or a compound.", "A random 75 early fragments were searched again, about three times as hard and from another seed. In rev-vdW-DF2 that found a state over 0.1 eV lower (3% of a mean formation energy) in 6 of them, by at most 0.8 eV. The larger ones among them had had about 50 to 65 starts on PET-MAD, where later ones have 112."], "first_starts_that_became_something_else_on_PET-MAD": {"[C]1[CH2][C]2[CH][CH][CH][C]12*": 2, "[CH2][C]1[C]2[CH][CH][CH][C]12*": 2, "cyclo[C(CCH2)CCHCCH2]*": 1, "cyclo[C(CCH2)CCHCHC]* + H*": 1}, "formation_energy_eV": {"reaction": "7 CH4(g) → cyclo[C(CCH2)CCHCHCH]* + 11.5 H2(g)", "rev-vdW-DF2": 8.44, "r²SCAN+rVV10": 9.44, "optB88-vdW": 8.35, "RPBE": 10.34, "range": "1.99 eV, 22% of their mean size (1.09 eV without RPBE)", "signs": "agree"}, "in_rev-vdW-DF2": {"bonded": "C to 1 Si (×2); C to 1 Ni and 1 Si", "bonds_to_the_slab_Å": {"C4–Si(s)": [1.9], "C6–Si(s)": [1.96], "C6–Ni(s)": [2.13], "C7–Si(s)": [2.09]}, "own_bonds_Å": {"C1–C4": 1.34, "C4–C5": 1.45, "C5–C6": 1.44, "C6–C7": 1.5, "C7–C9": 1.44, "C5–C11": 1.42, "C9–C11": 1.38}, "bader_charge_e": -1.66, "bader_charges_e": {"C1": -0.03, "C4": -0.65, "C5": -0.01, "C6": -0.72, "C7": -0.41, "C9": -0.03, "C11": -0.03}, "work_function_eV": {"clean": 4.74, "with_it": 4.17}, "d_band_centre_of_the_bonded_atoms_when_clean_eV": -2.67, "largest_move_of_a_slab_atom_Å": 0.22, "poses_and_their_eV_above_it_on_the_structures_mesh": [["C to 1 Si (×2); C to 1 Ni and 1 Si", 0.0], ["C to 1 Si (×3)", 0.16], ["C to 1 Si (×3); C to 1 Ni and 1 Si", 0.25], ["C to 1 Si (×3); C to 1 Ni", 0.27], ["C to 1 Si (×2); C to 1 Ni and 1 Si", 0.29]], "structure_Å": "C1 0.00 0.00 2.67; H2 -0.30 0.00 3.72; H3 0.77 -0.72 2.37; C4 -0.58 0.82 1.77; C5 -1.55 1.85 2.08; C6 -2.69 2.20 1.27; C7 -3.04 3.59 1.73; H8 -4.07 3.96 1.69; C9 -2.22 3.89 2.88; H10 -2.28 4.81 3.45; C11 -1.32 2.86 3.06; H12 -0.50 2.84 3.77; Si(s) -0.15 0.98 -0.07; Ni(s) -2.06 2.23 -0.77; Si(s) -3.95 1.17 0.17; Si(s) -2.22 4.45 0.01"}, "run_times": ["a search for a fragment's poses with the learned potential PET-MAD (120 atoms): 705 s on 16 vCPUs (AMD EPYC).", "relaxations with a learned potential, and not DFT (120 atoms): 30 s on one shared H100.", "rev-vdW-DF2 relaxation of a slab, 6 runs (108 to 120 atoms): 33 to 436 s each on 16 vCPUs (AMD EPYC).", "rev-vdW-DF2 single point on a slab, with a search for lower electronic states, 3 runs (108 to 120 atoms): 26 to 401 s each on 16 vCPUs (AMD EPYC).", "r²SCAN+rVV10 single point on a slab, with a search for lower electronic states, 2 runs (108 to 120 atoms): 154 to 274 s each on 16 vCPUs (AMD EPYC).", "optB88-vdW single point on a slab, with a search for lower electronic states, 2 runs (108 to 120 atoms): 47 to 59 s each on 16 vCPUs (AMD EPYC).", "RPBE single point on a slab, with a search for lower electronic states, 2 runs (108 to 120 atoms): 34 to 47 s each on 16 vCPUs (AMD EPYC).", "rev-vdW-DF2 force constants of an adsorbate by finite differences in the DFT code, 2 runs (120 atoms): 670 to 677 s each on 16 vCPUs (AMD EPYC)."]}